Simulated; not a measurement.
{"formula": "EuCuTeO6", "space_group": "P-31c", "property": "Mössbauer parameters", "of": {"nucleus": "151Eu"}, "method": {"name": "r²SCAN", "program": "dft", "known_error": "In our tests its isomer shifts missed 26 measured ones by 1.3 mm/s on average, of a range of 14."}, "notes": ["The parameters are for atoms at rest. Velocities are for the γ ray of 21.54 keV. The coupling is eQVzz, for the ground level's tabulated quadrupole moment Q of +903 mb (Stone, IAEA, INDC(NDS)-0833, 2021).", "The isomer shift is against EuF₃, from the density at the nucleus by a straight line that is fitted to the measured shifts of 26 sites. It spreads the shifts of Eu(II) about half as widely again as they are measured. For Eu(III) it has held only in oxides and a fluoride. Beside Cl and Br, r²SCAN left that ion partly divalent, and its shift 4 mm/s too low. We haven't compared this nucleus's calculated couplings with measured ones.", "Spin–orbit coupling is left out, which can move the gradients at and beside Eu and Te. In our tests it moved some heavy elements' by next to nothing, and Bi's in Bi₂Se₃ by over half.", "The gradients are those of the magnetic state, whose order, uneven filling of the orbitals or slight distortion can give a site a gradient or an asymmetry that the structure's symmetry forbids.", "The remaining notes are on the crystal's structure and ground state.", "r²SCAN puts Eu's filled 4f levels too high, which narrows the gap of a compound of divalent Eu or closes it, and its volume can be 5% too small. It also binds trivalent Eu too weakly, by about 0.6 eV for each Eu atom beyond its usual error, in our test against measurement.", "Beside the open 4f shell of trivalent Ce, Eu or Yb, the gap in r²SCAN usually opens at the 4f levels, and was 4 to 8 times too narrow in our tests on five oxides.", "r²SCAN can choose the wrong magnetic order, or give one to a crystal that really has none."], "caution": "The crystal's structure or ground state is in some doubt; see the notes after the results.", "values": {"sites": {"Eu": {"isomer_shift_mm_per_s": 0.8, "quadrupole_coupling_mm_per_s": null}}}, "structure": {"cell": {"a": 5.1, "c": 10.071}, "sites": [["Eu", "2b", 0, 0, 0], ["Cu", "2c", "1/3", "2/3", 0.25], ["Te", "2d", "2/3", "1/3", 0.25], ["O", "12i", 0.0079, 0.3708, 0.6423]], "relaxed_in": "r²SCAN", "starting_structure": "a guess, made by putting other elements into another crystal's structure, and relaxing or resizing it with learned potentials"}, "ground_state": {"method": "r²SCAN", "program": "dft", "energy_above_hull_meV_per_atom": 0, "magnetic_order": "antiferromagnetic"}, "notes_on_the_results": {"notes": ["At Eu the calculation gives a quadrupole coupling eQVzz of −11.65 mm/s, from Vzz = −9.27 at 55° to its shortest bond (to O) and η = 0.26, with Vzz in 10²¹ V/m².", "No quadrupole coupling is given as a value, since the f shell isn't half full, and this calculation can't be relied on for which of its orbitals are filled.", "No hyperfine field is given, since in our tests at Eu and Gd its contact part was 3 to 8 times the whole measured field.", "The remaining notes are on the crystal's structure and ground state.", "Its Eu has a moment of about 6 μB, which marks it as trivalent, or nearly so. The real trivalent ion has no moment in its ground state, since its orbital moment, which is left out here, cancels its spin. r²SCAN also puts its one empty majority-spin 4f level at or just above the Fermi level, which closes any real gap or makes it far too narrow.", "In its magnetic order, a distortion strains the crystal by up to 0.3% and shifts atoms by up to 0.02 Å, which is averaged out in the structure that is given.", "The ground state's band edges weren't searched for again with spin–orbit coupling, so its gap with that may be too wide."]}, "run_times": {"this_property": ["r²SCAN single point with electric field gradients (36 atoms, 90 k-points, spin-polarised): 1.9 min on 16 vCPUs (AMD EPYC)."]}}